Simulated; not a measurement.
{"formula": "VGeSi", "space_group": "P3_212", "property": "electric field gradients and quadrupole couplings", "method": {"name": "r²SCAN", "program": "dft", "known_error": "In our tests on 74 crystals, none a known magnet or with a U, 83 quadrupole couplings lay typically 10% from the measured ones, but small ones can be far off, and in four salts with nearly degenerate d orbitals Fe's Mössbauer splittings were mostly 1.6 to 3 times too large."}, "notes": ["The gradients are for atoms at rest. Vzz is the tensor's principal value of largest size. A coupling is the size of eQVzz/h, for the isotope's tabulated quadrupole moment Q (Stone, IAEA, INDC(NDS)-0833, 2021).", "The gradients are those of the magnetic state, whose order, uneven filling of the orbitals or slight distortion can give a site a gradient or an asymmetry that the structure's symmetry forbids. Where it makes a site's atoms differ, the largest is given. An NQR line leaves out the hyperfine field of that order, which would split it."], "caution": "Some of these results are doubtful; see the notes after them.", "structure": {"cell": {"a": 4.653, "c": 6.457}, "sites": [["V", "3a", 0.1642, 0.8358, "2/3"], ["Ge", "3a", 0.5021, 0.4979, "2/3"], ["Si", "3a", 0.8312, 0.1688, "2/3"]], "relaxed_in": "r²SCAN", "starting_structure": "a calculated one from the Alexandria database"}, "values": {"sites": {"V": {"Vzz_1e21_V_per_m2": -1.84, "asymmetry": 0.32, "Vzz_axis": "at 53° to its shortest bond (to Si)", "isotope": "51V", "quadrupole_coupling_size_MHz": 2.31, "highest_NQR_line_MHz": 0.49}, "Ge": {"Vzz_1e21_V_per_m2": -5.71, "asymmetry": 0.32, "isotope": "73Ge", "quadrupole_coupling_size_MHz": 27.1, "highest_NQR_line_MHz": 4.47}, "Si": {"Vzz_1e21_V_per_m2": -2.39, "asymmetry": 0.67}}}, "ground_state": {"method": "r²SCAN", "program": "dft", "energy_above_hull_meV_per_atom": 109, "magnetic_order": "ferromagnetic", "kind_of_order_is_decided_in_this_method": false}, "notes_on_the_results": {"notes": ["By Löwdin's projections, V's d orbitals hold 4.18 electrons, and dxy + dx²−y² − (dxz + dyz)/2 − dz² is −0.12, with z along the axis of Vzz. These counts move charge from anions to cations, so they compare only between sites with like neighbours, and to about 0.03 electron. A positive imbalance makes Vzz more positive, but uneven p orbitals, which aren't counted, often outweigh it.", "At Ge and Si, a coarser mesh of k-points may change the gradient by up to a quarter, or by 0.04 × 10²¹ V/m² where it is small.", "The remaining notes are on the crystal's structure and ground state.", "The magnetic order is undecided, since the lowest states are too close to rank with confidence. DFT often gives a metal weak moments that the real one lacks, so this one's may not be real."]}, "run_times": {"this_property": ["r²SCAN single point with electric field gradients, 2 runs (9 atoms, spin-polarised): 34 s (1,536 k-points) and 3.0 min (4,212 k-points) on 16 vCPUs.", "r²SCAN single point (9 atoms, 968 k-points, spin-polarised): 64 s on 16 vCPUs (Intel Xeon).", "Together these used 74 vCPU-minutes."]}}